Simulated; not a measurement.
{"formula": "Ca2AuZn5", "space_group": "Cmcm", "property": "Bader charges", "method": {"name": "r²SCAN, with Bader's analysis of the density", "program": "our DFT code", "known_error": "In our tests on over 100 crystals, our DFT code's and VASP's mean charges of an element differed by 0.01 e in the median, and by about 0.3 e at most, in perchlorates, where our DFT code's match a calculation with all the electrons."}, "notes": ["Sites are numbered by element in the order of the structure's list, and are given only where an element's atoms differ by 0.05 e or more.", "A Bader charge is not an oxidation state: in a salt it's usually smaller, and in an alloy it also counts how the atoms share the space.", "Our own script averages the atoms' charges, and gives any maximum of the density on a bond between two like atoms of a non-metal or metalloid to those atoms.", "Electrons between the atoms, as in an electride, count as an atom's unless the density has a maximum there.", "The values leave out spin–orbit coupling."], "structure": {"cell": {"a": 4.322, "b": 16.119, "c": 9.009}, "sites": [["Ca", "4a", 0, 0, 0], ["Ca", "4c", 0, 0.1967, 0.25], ["Au", "4c", 0, 0.556, 0.25], ["Zn", "4c", 0, 0.3956, 0.25], ["Zn", "8f", 0, 0.1846, 0.6118], ["Zn", "8f", 0, 0.344, 0.5188]], "relaxed_in": "r²SCAN", "starting_structure": "a calculated one from the Alexandria database"}, "values": {"mean_charges_e": {"Ca": 1.41, "Au": -1.34, "Zn": -0.3}, "charges_of_unlike_sites_e": {"Ca1": 1.44, "Ca2": 1.38, "Zn1": -0.08, "Zn2": -0.4, "Zn3": -0.3}, "mean_basin_volumes_Å3": {"Ca": 14.2, "Au": 33.4, "Zn": 19.0}}, "ground_state": {"method": "r²SCAN", "program": "our DFT code", "energy_above_hull_meV_per_atom": 28, "magnetic_order": "none"}, "run_times": {"this_property": ["Our DFT code, r²SCAN single point with Bader charges (16 atoms, 270 k-points): 21 s on 16 vCPUs (AMD EPYC)."]}}